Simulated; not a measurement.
{"formula": "Ca3Pd6Bi5", "space_group": "Immm", "property": "orbital make-up of the electronic states", "method": {"name": "r²SCAN, with Löwdin's projections of the states", "program": "our DFT code", "known_error": "In our tests on 61 crystals, our DFT code and VASP agreed within 0.05 eV on a centre and 1 point on a share nine times in ten, but another choice of orbitals often changes a share by 10 to 60% of itself, and typically moves a centre by 0.1 eV, or by 0.3 for an early metal's d and 0.7 for a metal's p."}, "notes": ["Our DFT code projects the states on free atoms' orbitals, made orthogonal by Löwdin's method, and our own script averages over energy, so counts and shares are approximate.", "A shell's centre is the mean energy of the middle 80% of its filled states, over all its element's atoms, and its marks are the means around their 10% and 90% points. Its count includes its share of the bonds, so a formally empty shell has one too.", "Energies are from the Fermi level, and states are counted down to −12 eV, or −17 for Bi 6s and Bi 6p. A shell may have gaps between its marks, so its centre is a mean and needn't be a level. Weight in a distant band can pull a mark far out, and the centre too.", "Densities of states are of both spins, and are converged to about 5%, except beside narrow peaks and in dips. Those at the Fermi level are averaged over about 0.1 eV, so beside a steep edge they take in its tail.", "The rest of the states lies in shells that aren't named, such as most elements' outer s, or in no orbital, as between the atoms. Most metals' empty p shells aren't projected on, so their neighbours' counts and shares take in part of that weight.", "The empty d shell of Ca is projected on for the shares, and not for the counts.", "The d shell of Ca is wide enough to take in part of the neighbours' states, so its weight at the Fermi level can be too high.", "These states are calculated without spin–orbit coupling, which would split Bi 6p."], "values": {"filled_shells": {"Pd 4d": {"electrons_per_atom": 9.4, "centre_eV": -2.97, "lower_mark_eV": -4.4, "upper_mark_eV": -1.6}, "Bi 6s": {"electrons_per_atom": 1.8, "centre_eV": -11.37, "lower_mark_eV": -12.3, "upper_mark_eV": -5.9}, "Bi 6p": {"electrons_per_atom": 3.7, "centre_eV": -3.23, "lower_mark_eV": -5.3, "upper_mark_eV": -0.6}}, "states_at_the_fermi_level_per_eV_per_atom": 0.41, "mean_states_per_eV_per_atom_in_ranges_from_the_fermi_level": {"−1.5 to 0 eV": 0.52, "−0.3 to 0 eV": 0.44, "0 to 0.3 eV": 0.38, "0 to 1.5 eV": 0.38}, "shares_at_the_fermi_level_percent": {"Bi 6p": 43, "Pd 4d": 30, "Ca 3d": 15, "Bi 6s": 3, "the rest": 10}, "states_at_the_fermi_level_per_eV_per_atom_of_its_element": {"Ca 3d": 0.29, "Pd 4d": 0.29, "Bi 6s": 0.035, "Bi 6p": 0.49}}, "structure": {"cell": {"a": 4.783, "b": 10.232, "c": 13.065}, "sites": [["Ca", "2a", 0, 0, 0], ["Ca", "4i", 0, 0, 0.3042], ["Pd", "4h", 0, 0.1563, 0.5], ["Pd", "8l", 0, 0.2755, 0.1196], ["Bi", "2d", 0.5, 0, 0.5], ["Bi", "8l", 0, 0.3429, 0.3338]], "relaxed_in": "r²SCAN", "starting_structure": "a calculated one from the Alexandria database"}, "ground_state": {"method": "r²SCAN", "program": "our DFT code", "energy_above_hull_meV_per_atom": 26, "magnetic_order": "none"}, "notes_on_the_results": {"notes": ["Within 1.5 eV of the Fermi level the density of states, per eV and atom and averaged over about 0.1 eV, is highest (0.64) at the lower end of that range. Within 1.5 eV of the Fermi level it is lowest (0.27) at +1.40 eV."]}, "run_times": {"this_property": ["Our DFT code, r²SCAN single point with density of states, 2 runs (14 atoms, 8×8×8 k-mesh, 15×15×15 k-mesh for the density of states): 1.9 to 2.0 min each on 16 vCPUs (AMD EPYC).", "Of these, the runs added for the analysis of the shells (methods run: r²SCAN) used 31 vCPU-minutes.", "Of these, the runs added for the analysis of the Fermi level (methods run: r²SCAN) used 33 vCPU-minutes.", "A calculation may also rest on runs that weren't added for it."]}}